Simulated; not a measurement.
{"formula": "MgMn3F8", "space_group": "Pm-3m", "property": "lattice thermal conductivity", "of": {"temperature_K": 300}, "method": {"name": "harmonic phonons by finite displacements in r²SCAN+U", "program": "Our DFT code for the forces and phonopy 4.13 for the interpolation, with our own scripts for the force constants and sums", "known_error": "In our tests of r²SCAN, 11 of 136 crystals with a measured structure had an imaginary mode, and in 7 crystals whose lowest mode was at 20i to 73i cm⁻¹, VASP's lay within 9 cm⁻¹ of it."}, "notes": ["Its magnetic state has less symmetry than its space group, as has any distortion that comes with it, which can split modes, and where it makes two kinds of one named point, the softer is listed.", "The remaining notes are on the crystal's structure and ground state.", "In our tests on five chlorides and bromides, the gap in r²SCAN with a U was up to 1.5 eV too narrow. We have tested no fluoride, whose gap may be several eV too narrow.", "r²SCAN+U can choose the wrong magnetic order, or give one to a crystal that really has none."], "caution": "Some of these results are doubtful; see the notes after them.", "structure": {"cell": {"a": 5.117}, "sites": [["Mg", "1a", 0, 0, 0], ["Mn", "3c", 0, 0.5, 0.5], ["F", "8g", 0.2451, 0.2451, 0.2451]], "relaxed_in": "r²SCAN+U (U = 1.7 eV on Mn)", "starting_structure": "a calculated one from the Alexandria database"}, "values": {"conductivity_W_per_m_K": null}, "ground_state": {"method": "r²SCAN+U", "program": "our DFT code", "energy_above_hull_meV_per_atom": 68, "magnetic_order": "antiferromagnetic", "kind_of_order_is_decided_in_this_method": false}, "notes_on_the_results": {"notes": ["No conductivity was calculated, since the Boltzmann equation needs every phonon to be real.", "There are imaginary modes at 3 of the 6 wavevectors that were calculated. The lowest calculated mode is 144i cm⁻¹ at Γ. It has 100% of its kinetic energy on F. F moves furthest. So the crystal would distort at 0 K, unless zero-point motion prevents it. Heat can make such a structure stable, which harmonic phonons can't show.", "The remaining notes are on the crystal's structure and ground state.", "The magnetic order is undecided, since the lowest states are too close to rank with confidence.", "The gap depends on the order: in r²SCAN+U and on the same k-points, another state, with a net moment of 5.0 μB per formula unit, has a gap that is 0.19 eV narrower."]}, "run_times": {"this_property": ["Our DFT code, r²SCAN+U single point (24 atoms, 64 k-points, spin-polarised): 46 s on 4 vCPUs (Intel Xeon).", "Our DFT code, r²SCAN+U single point, 48 runs (spin-polarised): from 9 s (24 atoms, 64 k-points) to 52 s (48 atoms, 32 k-points) on 16 vCPUs, summing to 22 min.", "Our DFT code, PBEsol+U single point, 2 runs (24 atoms, spin-polarised): 22 s (75 k-points) and 37 s (150 k-points) on 4 vCPUs (Intel Xeon).", "Our DFT code, PBEsol+U relaxation (24 atoms, 75 k-points, spin-polarised, 5 steps): 13 s on 16 vCPUs (Intel Xeon).", "Our DFT code, PBEsol+U single point with band energies, 2 runs (24 atoms, 150 k-points, spin-polarised): 10 s (bands at 12 k-points) and 18 s (bands at 44 k-points) on 16 vCPUs (Intel Xeon).", "Our DFT code, PBEsol+U DFPT permittivity and Born charges with their ground state (24 atoms, 75 k-points, further k-points of its own for the field's response, spin-polarised): 34 s on 16 vCPUs (Intel Xeon).", "phonopy, phonon spectrum and thermal properties from given force constants (12 atoms): 3 s on 4 vCPUs (AMD EPYC).", "phonopy, phonon density of states from given force constants (12 atoms): 2 s on 4 vCPUs (AMD EPYC).", "Together these used 6.3 vCPU-hours."]}}